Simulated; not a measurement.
{"formula": "Tl2S", "space_group": "P31m", "property": "spin–orbit splittings at the band edges", "method": {"name": "r²SCAN with spin–orbit coupling", "program": "dft", "known_error": "In our tests on 11 semiconductors with no atom heavier than tellurium, r²SCAN's split-off energies were typically 5% under the measured ones (in Carrier and Wei, arXiv:cond-mat/0403409), while its gaps are usually too narrow, and its spin splittings have had only one test against measurement (Sakano et al., arXiv:1205.3005)."}, "notes": ["The bands, and so the gap, were made self-consistent with spin–orbit coupling, with no atom moved.", "Coordinates of k are in the reciprocal axes of the conventional cell.", "The remaining notes are on the crystal's structure and ground state.", "Without spin–orbit coupling, a narrow gap in r²SCAN+rVV10 of a compound of Sb, Te, Hg or Tl can be too wide as well as too narrow.", "With spin–orbit coupling a gap in r²SCAN+rVV10 is usually too narrow, so it needn't be nearer the real one than the gap without."], "values": {"r²SCAN_gap_without_the_coupling_eV": 1.2, "r²SCAN_gap_with_the_coupling_eV": 1.07, "valence_top_at": "near k = (0.67, −0.33, 0.35)", "conduction_bottom_at": "near k = (0.54, −0.1, 0.07)", "valence_spin_splitting_meV": 9, "conduction_spin_splitting_meV": 11}, "measured": ["Measured on Tl2S (R-3): band gap 1.2 eV."], "structure": {"cell": {"a": 7.032, "c": 6.082}, "sites": [["Tl", "3c", 0.2903, 0, 0], ["Tl", "3c", 0.6249, 0, 0.4521], ["S", "1a", 0, 0, 0.6264], ["S", "2b", "1/3", "2/3", 0.7713]], "relaxed_in": "r²SCAN+rVV10", "starting_structure": "a calculated one from the Materials Project"}, "ground_state": {"method": "r²SCAN+rVV10", "program": "dft", "energy_above_hull_meV_per_atom": 0, "magnetic_order": "none"}, "notes_on_the_results": {"notes": ["Without the coupling, neither edge is a threefold level that lies clear of the other bands, so no split-off energy is given.", "Spins at the valence edge: the band's two branches lie 9.2 meV apart. The edge is a valley away from the k-points at which time reversal makes them meet, so it has no linear coefficient. Of such points the band comes nearest to the edge at Γ, 125 meV lower, near which its branches part by 2αk, with α of 0.09 eV Å across [0 0 1] and next to nothing along it.", "Spins at the conduction edge: the band's two branches lie 11 meV apart. The edge lies 0.120 Å⁻¹ from M, where time reversal makes them meet, and 6.1 meV lower than the band there. Near M they part by 2αk, with α of 0.18 eV Å roughly along [0 1 1], 0.13 along [2 1 0], and next to nothing at right angles to both. But the edge lies in a direction in which they part far less, so it has been moved by something else, and no linear coefficient describes it.", "The remaining notes are on the crystal's structure and ground state.", "The crystal's relaxation began in space group R3 with 27 atoms in the primitive cell, and ended within 0.03 Å of the higher symmetry of space group P31m."]}, "run_times": {"this_property": ["r²SCAN single point, 2 runs (9 atoms): 11 s (4×4×4 k-mesh) and 11 s (150 k-points) on 4 vCPUs (AMD EPYC).", "r²SCAN single point with band energies, 5 runs (9 atoms, 4×4×4 k-mesh): from 14 s (bands at 37 k-points) to 19 s (bands at 42 k-points) on 4 vCPUs (AMD EPYC), summing to 81 s.", "r²SCAN+SOC single point with band energies (9 atoms, 4×4×4 k-mesh, with a search for the band edges over many further k-points): 21 s on 16 vCPUs (AMD EPYC).", "Together these used 12 vCPU-minutes."]}}